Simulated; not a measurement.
{"formula": "SrCeAgSe2S", "space_group": "Cmcm", "property": "electric field gradients and quadrupole couplings", "method": {"name": "r²SCAN+rVV10", "program": "dft", "known_error": "In our tests on 74 crystals, none a known magnet or with a U, 83 quadrupole couplings lay typically 10% from the measured ones, but small ones can be far off, and in four salts with nearly degenerate d orbitals Fe's Mössbauer splittings were mostly 1.6 to 3 times too large."}, "notes": ["The gradients are for atoms at rest. Vzz is the tensor's principal value of largest size. A coupling is the size of eQVzz/h, for the isotope's tabulated quadrupole moment Q (Stone, IAEA, INDC(NDS)-0833, 2021).", "Spin–orbit coupling is left out, which can move the gradients at and beside Ce. In our tests it moved some heavy elements' by next to nothing, and Bi's in Bi₂Se₃ by over half.", "The gradients are those of the magnetic state, whose order, uneven filling of the orbitals or slight distortion can give a site a gradient or an asymmetry that the structure's symmetry forbids. Where it makes a site's atoms differ, the largest is given. An NQR line leaves out the hyperfine field of that order, which would split it.", "The remaining notes are on the crystal's structure and ground state.", "r²SCAN leaves the 4f electron of trivalent Ce at the Fermi level, which can make an insulator a metal. A partly filled 4f shell has several states in r²SCAN, and a calculation can end in one that is up to 0.1 eV per atom above the lowest.", "r²SCAN+rVV10 can choose the wrong magnetic order, or give one to a crystal that really has none."], "caution": "Some of these results are doubtful; see the notes after them.", "structure": {"cell": {"a": 4.233, "b": 13.614, "c": 10.659}, "sites": [["Ag", "4c", 0, 0.4773, 0.25], ["Sr", "4c", 0, 0.7426, 0.25], ["Ce", "4a", 0, 0, 0], ["Se", "8f", 0, 0.353, 0.0625], ["S", "4c", 0, 0.0845, 0.25]], "relaxed_in": "r²SCAN+rVV10", "starting_structure": "a calculated one from the Open Quantum Materials Database"}, "values": {"sites": {"Ag": {"Vzz_1e21_V_per_m2": 1.77, "asymmetry": 0.52}, "Sr": {"Vzz_1e21_V_per_m2": -2.55, "asymmetry": 0.35, "isotope": "87Sr", "quadrupole_coupling_size_MHz": 18.8, "highest_NQR_line_MHz": 3.1}, "Ce": {"Vzz_1e21_V_per_m2": null}, "Se": {"Vzz_1e21_V_per_m2": 11.8, "asymmetry": 0.07}, "S": {"Vzz_1e21_V_per_m2": -5.05, "asymmetry": 0.94, "Vzz_axis": "along c", "isotope": "33S", "quadrupole_coupling_size_MHz": 8.47, "highest_NQR_line_MHz": 4.82}}}, "ground_state": {"method": "r²SCAN+rVV10", "program": "dft", "energy_above_hull_meV_per_atom": 13, "magnetic_order": "antiferromagnetic", "kind_of_order_is_decided_in_this_method": false}, "notes_on_the_results": {"notes": ["In 10²¹ V/m², Vzz comes out as +1.98 (asymmetry 0.06) at Ce. That isn't given as a value, since the f shell may be partly filled, and this calculation can't be relied on for which of its orbitals are filled.", "By Löwdin's projections, S's p orbital along the axis of Vzz holds 1.62 electrons, and the two across it 1.60 each on average. These counts move charge from anions to cations, so they compare only between sites with like neighbours, and to about 0.03 electron. In our tests an imbalance of under 0.2 electron followed the gradient poorly.", "Where the asymmetry is near 1, Vzz's sign and axis say little.", "The remaining notes are on the crystal's structure and ground state.", "The magnetic order is undecided, since the lowest states are too close to rank with confidence.", "The gap depends on the order: in r²SCAN+rVV10 and on the same k-points, another state, with a net moment of 1.0 μB per formula unit, has a gap that is 0.06 eV narrower.", "Beside the open 4f shell of trivalent Ce, the gap in r²SCAN+rVV10 usually opens at the 4f levels, and one of this size was typically a third of HSE06's in our tests."]}, "run_times": {"this_property": ["r²SCAN+rVV10 single point with electric field gradients (12 atoms, 144 k-points, spin-polarised): 97 s on 16 vCPUs (Intel Xeon).", "r²SCAN+rVV10 single point (12 atoms, 144 k-points, spin-polarised): 82 s on 16 vCPUs (Intel Xeon).", "Together these used 48 vCPU-minutes."]}}